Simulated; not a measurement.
{"formula": "RhPdSn", "space_group": "Pnma", "property": "Mössbauer parameters", "of": {"nucleus": "119Sn"}, "method": {"name": "r²SCAN", "program": "dft", "known_error": "In our tests its isomer shifts missed 27 measured ones by 0.12 mm/s on average, and its splittings were typically a quarter off, and too large for tin(II)."}, "notes": ["The parameters are for atoms at rest. Velocities are for the γ ray of 23.87 keV. The splitting has the sign of eQVzz, for the excited level's tabulated quadrupole moment Q of −132 mb (Stone, IAEA, INDC(NDS)-0833, 2021).", "The isomer shift is against CaSnO₃ or SnO₂, from the density at the nucleus by a straight line that is fitted to the measured shifts of 27 sites. How well it ranks similar crystals hasn't been tested.", "Spin–orbit coupling is left out, which can move the gradients at and beside Sn. In our tests it moved some heavy elements' by next to nothing, and Bi's in Bi₂Se₃ by over half."], "values": {"sites": {"Sn": {"isomer_shift_mm_per_s": 1.45, "quadrupole_splitting_mm_per_s": -0.9, "Vzz_1e21_V_per_m2": 10.8, "asymmetry": 0.25, "Vzz_axis": "at 89° to its shortest bond (to Rh)"}}}, "structure": {"cell": {"a": 5.595, "b": 4.314, "c": 8.065}, "sites": [["Rh", "4c", 0.1789, 0.25, 0.0691], ["Pd", "4c", 0.039, 0.25, 0.7195], ["Sn", "4c", 0.2072, 0.25, 0.3979]], "relaxed_in": "r²SCAN", "starting_structure": "a calculated one from the Open Quantum Materials Database"}, "ground_state": {"method": "r²SCAN", "program": "dft", "energy_above_hull_meV_per_atom": 0, "magnetic_order": "none"}, "notes_on_the_results": {"notes": ["By Löwdin's projections, Sn's valence shell holds 1.31 s and 2.63 p electrons, of which the p orbital along the axis of Vzz holds 0.81 electrons, and the two across it 0.91 each on average. These counts move charge from anions to cations, so they compare only between sites with like neighbours, and to about 0.03 electron. In our tests an imbalance of under 0.2 electron followed the gradient poorly. In a few test crystals an s electron was worth about +3.6 mm/s of shift, and a p electron −0.4."]}, "run_times": {"this_property": ["r²SCAN single point with electric field gradients, 2 runs (12 atoms): 12 s (480 k-points) and 18 s (972 k-points) on 16 vCPUs (AMD EPYC).", "r²SCAN single point (12 atoms, 480 k-points): 15 s on 16 vCPUs (AMD EPYC).", "Together these used 12 vCPU-minutes."]}}